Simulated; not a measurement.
{"formula": "Pr3NS3", "space_group": "Pnma", "property": "band gap under pressure", "method": {"name": "r²SCAN, from cells of slightly less and more volume with the shape and atoms relaxed, at 0 K", "program": "our DFT code", "known_error": "In our tests of r²SCAN on nine mostly stiff crystals without moments, the gap's dE/d ln V was on average 1.0 eV from the measured one and its dE/dP 7 meV per GPa, though a soft crystal's error per GPa can be many times that; none of those tests used our PAW files with 4f in the core."}, "notes": ["With 4f held in the core, the band edges are those of the other electrons, and the real crystal may have a 4f level between them.", "The remaining notes are on the crystal's structure and ground state.", "Pr is calculated as trivalent, with its 4f electrons held in the core, so their moment and levels are left out. Its PAW file is pslibrary's, regenerated with an added f projector that was set by agreement with VASP.", "The gap in r²SCAN is typically 20 to 30% too narrow, by our tests."], "structure": {"cell": {"a": 12.35, "b": 4.074, "c": 13.266}, "sites": [["Pr", "4c", 0.0417, 0.25, 0.1489], ["Pr", "4c", 0.0823, 0.25, 0.6276], ["Pr", "4c", 0.2215, 0.25, 0.8664], ["N", "4c", 0.0456, 0.25, 0.7979], ["S", "4c", 0.0825, 0.25, 0.3931], ["S", "4c", 0.2705, 0.25, 0.1974], ["S", "4c", 0.3615, 0.25, 0.4958]], "relaxed_in": "r²SCAN", "starting_structure": "a calculated one from the Materials Project"}, "values": {"gap_slope_with_pressure_meV_per_GPa": -93.0, "gap_slope_with_log_volume_eV": 4.9, "least_direct_gap_slope_with_log_volume_eV": 4.9, "hydrostatic_bulk_modulus_GPa": 52.7}, "ground_state": {"method": "r²SCAN", "program": "our DFT code", "energy_above_hull_meV_per_atom": 0, "band_gap_eV": 1.49, "magnetic_order_without_4f_moments": "none"}, "notes_on_the_results": {"notes": ["With 2% less and more volume (steps of 0.02 in ln V), and the shape and atoms relaxed, the pressure changes by +1.06 and −1.05 GPa, which is a bulk modulus of 52.7 GPa. Each 1% of volume changes a by 0.53%, b by 0.04% and c by 0.43%.", "The r²SCAN gap changes by −102 meV when squeezed and by +94 meV when stretched, so dE/d ln V is 4.90 eV and dE/dP is −93.0 meV per GPa.", "The gap stays direct, so the least direct gap has nearly the same slope."]}, "run_times": {"this_property": ["Our DFT code, r²SCAN relaxation in a fixed cell, 8 runs (28 atoms, 81 k-points): from 20 s (4 steps) to 73 s (6 steps) on 16 vCPUs, summing to 5.7 min.", "Our DFT code, r²SCAN single point with band energies, 3 runs (28 atoms, bands at 14 k-points): from 10 s (20 k-points) to 13 s (12 k-points) on 16 vCPUs (Intel Xeon), summing to 35 s.", "Together these used 1.7 vCPU-hours."]}}